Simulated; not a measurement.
{"formula": "BaNiZrS3", "space_group": "Cmcm", "property": "Bader charges", "method": {"name": "r²SCAN, with Bader's analysis of the density", "program": "our DFT code", "known_error": "In our tests on over 100 crystals, our DFT code's and VASP's mean charges of an element differed by 0.01 e in the median, and by about 0.3 e at most, in perchlorates, where our DFT code's match a calculation with all the electrons."}, "notes": ["A Bader charge is not an oxidation state: in a salt it's usually smaller, and in an alloy it also counts how the atoms share the space.", "Our own script averages the atoms' charges, and gives any maximum of the density on a bond between two like atoms of a non-metal or metalloid to those atoms.", "Electrons between the atoms, as in an electride, count as an atom's unless the density has a maximum there."], "caution": "The crystal's structure or ground state is in some doubt; see the notes after the results.", "values": {"mean_charges_e": {"Ba": 1.44, "Ni": 0.26, "Zr": 2.05, "S": -1.25}, "mean_basin_volumes_Å3": {"Ba": 24.7, "Ni": 12.5, "Zr": 12.8, "S": 24.7}}, "structure": {"cell": {"a": 3.79, "b": 13.561, "c": 9.655}, "sites": [["Ba", "4c", 0, 0.2592, 0.25], ["Ni", "4c", 0, 0.5313, 0.25], ["Zr", "4a", 0, 0, 0], ["S", "4c", 0, 0.938, 0.25], ["S", "8f", 0, 0.3723, 0.5588]], "relaxed_in": "r²SCAN", "starting_structure": "a calculated one from the Alexandria database"}, "ground_state": {"method": "r²SCAN", "program": "our DFT code", "energy_above_hull_meV_per_atom": 17, "magnetic_order": "none"}, "notes_on_the_results": {"notes": ["The remaining notes are on the crystal's structure and ground state.", "The ground state's bands, in r²SCAN, touch or overlap only slightly, and that functional can close a real gap."]}, "run_times": {"this_property": ["Our DFT code, r²SCAN single point with Bader charges (12 atoms, 432 k-points): 16 s on 16 vCPUs (AMD EPYC)."]}}